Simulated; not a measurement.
{"formula": "Ba2P2S6", "space_group": "P2_1/c", "property": "infrared spectrum", "method": {"name": "r²SCAN+rVV10, from the harmonic vibrations at Γ and the Born charges, with the response to a field in r²SCAN", "program": "dft", "known_error": "In our tests of r²SCAN on 200 measured infrared and Raman lines of 41 crystals, half of the frequencies were within 1.6% and nine in ten within 7%, soft ones worst, but no intensity was compared with a measurement."}, "notes": ["By symmetry, the optical modes are 15Ag + 15Bg, seen in Raman spectra alone; and 14Au + 13Bu, seen in infrared spectra alone.", "The lines are at their harmonic, transverse frequencies. Stability away from Γ wasn't calculated. Intensities are areas, averaged over directions and for a mole of the formula as it's written. A relative one has the largest as 100, and is null where symmetry forbids the line. Brackets give the direction of the field that is absorbed. Only the main shares of the kinetic energy are given. A line with no motion named may still stretch bonds.", "The remaining notes are on the crystal's structure and ground state.", "The gap in r²SCAN+rVV10 is typically 20 to 30% too narrow, by our tests."], "values": {"infrared_active_lines": 27, "strongest_line_cm-1": 588, "its_intensity_km_per_mol": 654, "total_intensity_km_per_mol": 2518, "highest_polar_longitudinal_frequency_cm-1": 623, "lines": [{"frequency_cm-1": 51, "symmetry": "Ag", "relative_intensity": null, "raman_active": true, "kinetic_energy": "Ba 77%, S 21%"}, {"frequency_cm-1": 62, "symmetry": "Bg", "relative_intensity": null, "raman_active": true, "kinetic_energy": "Ba 83%, S 15%"}, {"frequency_cm-1": 69, "symmetry": "Au (∥ b)", "relative_intensity": 0, "raman_active": false, "kinetic_energy": "Ba 63%, S 25%"}, {"frequency_cm-1": 70, "symmetry": "Ag", "relative_intensity": null, "raman_active": true, "kinetic_energy": "Ba 87%"}, {"frequency_cm-1": 72, "symmetry": "Bg", "relative_intensity": null, "raman_active": true, "kinetic_energy": "Ba 78%, S 20%"}, {"frequency_cm-1": 74, "symmetry": "Ag", "relative_intensity": null, "raman_active": true, "kinetic_energy": "Ba 95%"}, {"frequency_cm-1": 76, "symmetry": "Bu (⊥ b)", "relative_intensity": 1, "raman_active": false, "kinetic_energy": "Ba 71%, S 19%"}, {"frequency_cm-1": 77, "symmetry": "Au (∥ b)", "relative_intensity": 0, "raman_active": false, "kinetic_energy": "Ba 90%"}, {"frequency_cm-1": 94, "symmetry": "Bu (⊥ b)", "relative_intensity": 8, "raman_active": false, "kinetic_energy": "S 52%, Ba 31%, P 16%", "motion": "shifts P₂S₆ groups"}, {"frequency_cm-1": 98, "symmetry": "Au (∥ b)", "relative_intensity": 20, "raman_active": false, "kinetic_energy": "Ba 51%, S 37%"}, {"frequency_cm-1": 98, "symmetry": "Bg", "relative_intensity": null, "raman_active": true, "kinetic_energy": "S 49%, Ba 47%"}, {"frequency_cm-1": 101, "symmetry": "Ag", "relative_intensity": null, "raman_active": true, "kinetic_energy": "S 81%", "motion": "turns P₂S₆ groups"}, {"frequency_cm-1": 103, "symmetry": "Bu (⊥ b)", "relative_intensity": 16, "raman_active": false, "kinetic_energy": "S 46%, Ba 36%, P 18%"}, {"frequency_cm-1": 107, "symmetry": "Au (∥ b)", "relative_intensity": 3, "raman_active": false, "kinetic_energy": "S 49%, Ba 28%, P 23%", "motion": "shifts P₂S₆ groups"}, {"frequency_cm-1": 110, "symmetry": "Bg", "relative_intensity": null, "raman_active": true, "kinetic_energy": "Ba 60%, S 35%"}, {"frequency_cm-1": 116, "symmetry": "Bu (⊥ b)", "relative_intensity": 22, "raman_active": false, "kinetic_energy": "S 42%, Ba 40%, P 17%"}, {"frequency_cm-1": 121, "symmetry": "Bg", "relative_intensity": null, "raman_active": true, "kinetic_energy": "S 70%, Ba 23%", "motion": "turns P₂S₆ groups"}, {"frequency_cm-1": 127, "symmetry": "Au (∥ b)", "relative_intensity": 0, "raman_active": false, "kinetic_energy": "S 63%, P 32%", "motion": "shifts P₂S₆ groups"}, {"frequency_cm-1": 128, "symmetry": "Ag", "relative_intensity": null, "raman_active": true, "kinetic_energy": "S 80%", "motion": "turns P₂S₆ groups"}, {"frequency_cm-1": 138, "symmetry": "Bu (⊥ b)", "relative_intensity": 12, "raman_active": false, "kinetic_energy": "S 88%", "motion": "bends P₂S₆ groups"}, {"frequency_cm-1": 139, "symmetry": "Au (∥ b)", "relative_intensity": 0, "raman_active": false, "kinetic_energy": "S 98%", "motion": "bends P₂S₆ groups"}, {"frequency_cm-1": 140, "symmetry": "Ag", "relative_intensity": null, "raman_active": true, "kinetic_energy": "S 89%", "motion": "turns P₂S₆ groups"}, {"frequency_cm-1": 144, "symmetry": "Bg", "relative_intensity": null, "raman_active": true, "kinetic_energy": "S 96%", "motion": "turns P₂S₆ groups"}, {"frequency_cm-1": 161, "symmetry": "Au (∥ b)", "relative_intensity": 0, "raman_active": false, "kinetic_energy": "S 94%", "motion": "bends P₂S₆ groups"}, {"frequency_cm-1": 164, "symmetry": "Bu (⊥ b)", "relative_intensity": 2, "raman_active": false, "kinetic_energy": "S 99%", "motion": "bends P₂S₆ groups"}, {"frequency_cm-1": 166, "symmetry": "Au (∥ b)", "relative_intensity": 1, "raman_active": false, "kinetic_energy": "S 94%", "motion": "bends P₂S₆ groups"}, {"frequency_cm-1": 170, "symmetry": "Bu (⊥ b)", "relative_intensity": 0, "raman_active": false, "kinetic_energy": "S 94%", "motion": "bends P₂S₆ groups"}, {"frequency_cm-1": 189, "symmetry": "Ag", "relative_intensity": null, "raman_active": true, "kinetic_energy": "S 89%", "motion": "bends P₂S₆ groups"}, {"frequency_cm-1": 196, "symmetry": "Bg", "relative_intensity": null, "raman_active": true, "kinetic_energy": "S 92%", "motion": "bends P₂S₆ groups"}, {"frequency_cm-1": 197, "symmetry": "Ag", "relative_intensity": null, "raman_active": true, "kinetic_energy": "S 94%", "motion": "bends P₂S₆ groups"}, {"frequency_cm-1": 203, "symmetry": "Bg", "relative_intensity": null, "raman_active": true, "kinetic_energy": "S 94%", "motion": "bends P₂S₆ groups"}, {"frequency_cm-1": 205, "symmetry": "Ag", "relative_intensity": null, "raman_active": true, "kinetic_energy": "S 92%", "motion": "bends P₂S₆ groups"}, {"frequency_cm-1": 205, "symmetry": "Bg", "relative_intensity": null, "raman_active": true, "kinetic_energy": "S 90%", "motion": "bends P₂S₆ groups"}, {"frequency_cm-1": 234, "symmetry": "Au (∥ b)", "relative_intensity": 0, "raman_active": false, "kinetic_energy": "S 90%", "motion": "bends P₂S₆ groups"}, {"frequency_cm-1": 237, "symmetry": "Bu (⊥ b)", "relative_intensity": 11, "raman_active": false, "kinetic_energy": "S 89%", "motion": "bends P₂S₆ groups"}, {"frequency_cm-1": 252, "symmetry": "Bu (⊥ b)", "relative_intensity": 11, "raman_active": false, "kinetic_energy": "S 91%", "motion": "bends P₂S₆ groups"}, {"frequency_cm-1": 256, "symmetry": "Au (∥ b)", "relative_intensity": 2, "raman_active": false, "kinetic_energy": "S 93%", "motion": "bends P₂S₆ groups"}, {"frequency_cm-1": 258, "symmetry": "Ag", "relative_intensity": null, "raman_active": true, "kinetic_energy": "S 81%, P 19%", "motion": "bends P₂S₆ groups"}, {"frequency_cm-1": 258, "symmetry": "Bg", "relative_intensity": null, "raman_active": true, "kinetic_energy": "S 82%, P 18%", "motion": "bends P₂S₆ groups"}, {"frequency_cm-1": 273, "symmetry": "Ag", "relative_intensity": null, "raman_active": true, "kinetic_energy": "S 83%, P 16%", "motion": "bends P₂S₆ groups"}, {"frequency_cm-1": 277, "symmetry": "Bg", "relative_intensity": null, "raman_active": true, "kinetic_energy": "S 84%, P 15%", "motion": "bends P₂S₆ groups"}, {"frequency_cm-1": 284, "symmetry": "Bu (⊥ b)", "relative_intensity": 8, "raman_active": false, "kinetic_energy": "S 52%, P 48%", "motion": "bends P₂S₆ groups"}, {"frequency_cm-1": 287, "symmetry": "Au (∥ b)", "relative_intensity": 17, "raman_active": false, "kinetic_energy": "S 54%, P 45%", "motion": "bends P₂S₆ groups"}, {"frequency_cm-1": 383, "symmetry": "Bg", "relative_intensity": null, "raman_active": true, "kinetic_energy": "S 80%, P 19%", "motion": "stretches P–P"}, {"frequency_cm-1": 385, "symmetry": "Ag", "relative_intensity": null, "raman_active": true, "kinetic_energy": "S 80%, P 20%", "motion": "stretches P–P"}, {"frequency_cm-1": 446, "symmetry": "Au (∥ b)", "relative_intensity": 16, "raman_active": false, "kinetic_energy": "S 78%, P 22%", "motion": "stretches P–S symmetrically"}, {"frequency_cm-1": 447, "symmetry": "Bu (⊥ b)", "relative_intensity": 11, "raman_active": false, "kinetic_energy": "S 79%, P 21%", "motion": "stretches P–S symmetrically"}, {"frequency_cm-1": 561, "symmetry": "Bg", "relative_intensity": null, "raman_active": true, "kinetic_energy": "P 77%, S 23%", "motion": "stretches P–S symmetrically"}, {"frequency_cm-1": 562, "symmetry": "Ag", "relative_intensity": null, "raman_active": true, "kinetic_energy": "P 76%, S 24%", "motion": "stretches P–S symmetrically"}, {"frequency_cm-1": 577, "symmetry": "Ag", "relative_intensity": null, "raman_active": true, "kinetic_energy": "P 65%, S 35%", "motion": "stretches P–S antisymmetrically"}, {"frequency_cm-1": 581, "symmetry": "Bg", "relative_intensity": null, "raman_active": true, "kinetic_energy": "P 65%, S 35%", "motion": "stretches P–S antisymmetrically"}, {"frequency_cm-1": 585, "symmetry": "Au (∥ b)", "relative_intensity": 20, "raman_active": false, "kinetic_energy": "P 61%, S 39%", "motion": "stretches P–S antisymmetrically"}, {"frequency_cm-1": 588, "symmetry": "Bu (⊥ b)", "relative_intensity": 100, "raman_active": false, "kinetic_energy": "P 62%, S 38%", "motion": "stretches P–S antisymmetrically"}, {"frequency_cm-1": 589, "symmetry": "Ag", "relative_intensity": null, "raman_active": true, "kinetic_energy": "P 66%, S 34%", "motion": "stretches P–S antisymmetrically"}, {"frequency_cm-1": 602, "symmetry": "Bu (⊥ b)", "relative_intensity": 79, "raman_active": false, "kinetic_energy": "P 63%, S 37%", "motion": "stretches P–S antisymmetrically"}, {"frequency_cm-1": 607, "symmetry": "Au (∥ b)", "relative_intensity": 23, "raman_active": false, "kinetic_energy": "P 61%, S 39%", "motion": "stretches P–S antisymmetrically"}, {"frequency_cm-1": 608, "symmetry": "Bg", "relative_intensity": null, "raman_active": true, "kinetic_energy": "P 65%, S 35%", "motion": "stretches P–S antisymmetrically"}]}, "structure": {"cell": {"a": 6.738, "b": 7.568, "c": 11.951, "beta": 123.17}, "sites": [["Ba", "4e", 0.2103, 0.0932, 0.2497], ["P", "4e", 0.1067, 0.6154, 0.061], ["S", "4e", 0.1369, 0.2054, 0.9622], ["S", "4e", 0.283, 0.7023, 0.9784], ["S", "4e", 0.3136, 0.5265, 0.2508]], "relaxed_in": "r²SCAN+rVV10", "starting_structure": "a measured one from the Crystallography Open Database"}, "ground_state": {"method": "r²SCAN+rVV10", "program": "dft", "energy_above_hull_meV_per_atom": 0, "magnetic_order": "none"}, "notes_on_the_results": {"notes": ["The Born charges, as means over directions and each element's atoms, are 2.67 for Ba, 1.97 for P and −1.55 for S."]}, "run_times": {"this_property": ["r²SCAN+rVV10 finite-difference Γ-point phonons with their ground state (20 atoms, 24 k-points): 2.1 min on 16 vCPUs (AMD EPYC).", "r²SCAN DFPT permittivity and Born charges with their ground state (20 atoms, 24 k-points, further k-points of its own for the field's response): 24 s on 16 vCPUs (AMD EPYC).", "Together these used 41 vCPU-minutes."]}}